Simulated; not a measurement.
{"formula": "BaSrCu4Si2", "space_group": "P-6m2", "property": "orbital make-up of the electronic states", "method": {"name": "r²SCAN, with Löwdin's projections of the states", "program": "our DFT code", "known_error": "In our tests on 61 crystals, our DFT code and VASP agreed within 0.05 eV on a centre and 1 point on a share nine times in ten, but another choice of orbitals often changes a share by 10 to 60% of itself, and typically moves a centre by 0.1 eV, or by 0.3 for an early metal's d and 0.7 for a metal's p."}, "notes": ["Our DFT code projects the states on free atoms' orbitals, made orthogonal by Löwdin's method, and our own script averages over energy, so counts and shares are approximate.", "A shell's centre is the mean energy of the middle 80% of its filled states, over all its element's atoms, and its marks are the means around their 10% and 90% points. Its count includes its share of the bonds, so a formally empty shell has one too.", "Energies are from the Fermi level, and states are counted down to −12 eV, or −17 for Ba 5p and Si 3p. A shell may have gaps between its marks, so its centre is a mean and needn't be a level. Weight in a distant band can pull a mark far out, and the centre too.", "Densities of states are of both spins, and are converged to about 5%, except beside narrow peaks and in dips. Those at the Fermi level are averaged over about 0.1 eV, so beside a steep edge they take in its tail.", "The rest of the states lies in shells that aren't named, such as most elements' outer s, or in no orbital, as between the atoms. Most metals' empty p shells aren't projected on, so their neighbours' counts and shares take in part of that weight.", "The empty d shells of Ba and Sr are projected on for the shares, and not for the counts.", "The d shells of Ba and Sr are wide enough to take in part of the neighbours' states, so their weight at the Fermi level can be too high.", "These states are calculated without spin–orbit coupling, which would split Ba 5p."], "structure": {"cell": {"a": 4.145, "c": 10.962}, "sites": [["Ba", "1a", 0, 0, 0], ["Sr", "1d", "1/3", "2/3", 0.5], ["Cu", "2g", 0, 0, 0.29], ["Cu", "2h", "1/3", "2/3", 0.2274], ["Si", "2i", "2/3", "1/3", 0.2586]], "relaxed_in": "r²SCAN", "starting_structure": "a calculated one from the Open Quantum Materials Database"}, "values": {"filled_shells": {"Ba 5p": {"electrons_per_atom": 6.0, "centre_eV": -14.26, "lower_mark_eV": -14.6, "upper_mark_eV": -13.9}, "Cu 3d": {"electrons_per_atom": 9.8, "centre_eV": -3.65, "lower_mark_eV": -4.8, "upper_mark_eV": -2.7}, "Si 3p": {"electrons_per_atom": 3.9, "centre_eV": -3.21, "lower_mark_eV": -6.1, "upper_mark_eV": -0.8}}, "states_at_the_fermi_level_per_eV_per_atom": 0.42, "mean_states_per_eV_per_atom_in_ranges_from_the_fermi_level": {"−1.5 to 0 eV": 0.38, "−0.3 to 0 eV": 0.29, "0 to 0.3 eV": 0.51, "0 to 1.5 eV": 0.53}, "shares_at_the_fermi_level_percent": {"Ba 5d": 30, "Si 3p": 20, "Sr 4d": 16, "Cu 3d": 10, "the rest": 24}, "states_at_the_fermi_level_per_eV_per_atom_of_its_element": {"Ba 5d": 1.02, "Sr 4d": 0.55, "Cu 3d": 0.081, "Si 3p": 0.33}}, "ground_state": {"method": "r²SCAN", "program": "our DFT code", "energy_above_hull_meV_per_atom": 6, "magnetic_order": "none"}, "notes_on_the_results": {"notes": ["Within 1.5 eV of the Fermi level the density of states, per eV and atom and averaged over about 0.1 eV, is highest (0.68) at +1.40 eV. Within 1.5 eV of the Fermi level it is lowest (0.26) at −0.30 eV."]}, "run_times": {"this_property": ["Our DFT code, r²SCAN single point with density of states, 2 runs (8 atoms, 400 k-points, 1,944-point k-mesh for the density of states): 61 to 76 s each on 4 vCPUs (AMD EPYC).", "Of these, the runs added for the analysis of the shells (methods run: r²SCAN) used 4.1 vCPU-minutes.", "Of these, the runs added for the analysis of the Fermi level (methods run: r²SCAN) used 5.1 vCPU-minutes.", "A calculation may also rest on runs that weren't added for it."]}}